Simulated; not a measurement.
{"formula": "MgAl2H8", "space_group": "P-3m1", "property": "spin–orbit splittings at the band edges", "method": {"name": "r²SCAN with spin–orbit coupling", "program": "dft", "known_error": "In our tests on 11 semiconductors with no atom heavier than tellurium, r²SCAN's split-off energies were typically 5% under the measured ones (in Carrier and Wei, arXiv:cond-mat/0403409), while its gaps are usually too narrow, and its spin splittings have had only one test against measurement (Sakano et al., arXiv:1205.3005)."}, "notes": ["The bands, and so the gap, were made self-consistent with spin–orbit coupling, with no atom moved.", "The crystal has an inversion, which with time reversal keeps every level twofold, so no band's spins are split.", "Coordinates of k are in the reciprocal axes of the conventional cell.", "The remaining notes are on the crystal's structure and ground state.", "The gap in r²SCAN+rVV10 is typically 20 to 30% too narrow, by our tests."], "structure": {"cell": {"a": 5.203, "c": 5.719}, "sites": [["Mg", "1a", 0, 0, 0], ["Al", "2d", "1/3", "2/3", 0.3024], ["H", "2d", "1/3", "2/3", 0.582], ["H", "6i", 0.1675, 0.8325, 0.1959]], "relaxed_in": "r²SCAN+rVV10", "starting_structure": "a calculated one from the Materials Project"}, "values": {"r²SCAN_gap_without_the_coupling_eV": 5.19, "r²SCAN_gap_with_the_coupling_eV": 5.19, "valence_top_at": "near k = (0.31, 0.31, 0.5)", "conduction_bottom_at": "near k = (0, 0, 0.33)", "valence_spin_splitting_meV": 0, "valence_spin_splitting_coefficient_α_eV_Å": 0, "conduction_spin_splitting_meV": 0, "conduction_spin_splitting_coefficient_α_eV_Å": 0}, "ground_state": {"method": "r²SCAN+rVV10", "program": "dft", "energy_above_hull_meV_per_atom": 56, "magnetic_order": "none"}, "notes_on_the_results": {"notes": ["Without the coupling, neither edge is a threefold level that lies clear of the other bands, so no split-off energy is given."]}, "run_times": {"this_property": ["r²SCAN single point, 2 runs (11 atoms): 5 s (100 k-points) and 7 s (336 k-points) on 4 vCPUs (AMD EPYC).", "r²SCAN single point with band energies, 4 runs (11 atoms, 100 k-points): from 6 s (bands at 35 k-points) to 7 s (bands at 21 k-points) on 4 vCPUs (AMD EPYC), summing to 27 s.", "r²SCAN+SOC single point with band energies (11 atoms, 100 k-points, with a search for the band edges over many further k-points): 4 s on 16 vCPUs (AMD EPYC).", "Together these used 3.7 vCPU-minutes."]}}